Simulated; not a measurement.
{"step": "Si2* → 2 Si*", "face": "Rh(211)", "about": "Part of a survey of atoms and small clusters of C, B, Si and P, some with N or O, which a precursor or co-reactant might leave in the thermal atomic layer deposition of Rh on itself. The slab was cut from the crystal at rev-vdW-DF2's lattice (a = 3.811 Å), and is 8.4 Å thick, with its lowest 50% of atoms held. It has (111) terraces three atoms wide, between (100) steps. In rev-vdW-DF2's tests of this slab with Cl, CO and an adatom, a finer k-mesh than the energies' moved an energy of adsorption by up to 0.02 eV (1.3%), a wider cell (where the site was the same) by 0.006 eV (0.4%), and more held layers by 0.03 eV (1.7%), where the percentages are of those energies' mean size. The clean slab has no moment in rev-vdW-DF2, but r²SCAN+rVV10 has a magnetic state that is 2 meV an atom lower, which isn't used.", "method": "Plane-wave PAW DFT in our DFT code. rev-vdW-DF2 made the structures and vibrations, from starts that learned potentials proposed, and r²SCAN+rVV10, optB88-vdW and RPBE are single points on those structures. optB88-vdW is close kin to rev-vdW-DF2, so their agreement shows little, and RPBE has no dispersion, so it binds large fragments too weakly. A star marks what is adsorbed. Each fragment is alone in its cell on a clean face, where a film that grows is crowded and rough. Energies are electronic, with no zero-point energy unless they say so. The slab is Rh72, with its lowest 36 atoms held, in a cell of 1.07 nm² by 22.5 Å, with a dipole correction. Its k-mesh is 2×2 shifted for structures and 3×3 for energies, which are extrapolated from a Gaussian smearing of 0.2 eV. Each energy had a search for lower electronic states. rev-vdW-DF2's also tested for a magnet, and the other methods have spin only where it found one. Wavenumbers are with the slab held still, so by the reduced mass the stretch of a bond to one of its atoms is too low, by up to about half where that atom is much the lighter. Reactants and products are each at their lowest found, and apart, from runs that aren't among those timed here. Atoms count as bonded within 1.22 times the sum of their covalent radii plus 0.1 Å, and hollows of different stacking aren't told apart.", "search": "The learned potential PET-MAD began 18 scans and 40 guesses with the bonds half made, and refined the lowest, which it also tried at 24 other places. Another learned potential climbed from 32 copies of the lowest tops. DFT tried 1 of the lowest paths, and a lower one may exist. Moves between sites and conformers are taken to be faster than the step. One calculator jumped between all these structures, which is the likely cause of any warning on its trajectory's energy.", "known_errors": ["Against 15 barriers of small molecules on Ru, Rh, Ir and NiAl, derived from measurements (three are those of functionals that match molecular beams, one of them RPBE), the mean absolute error was 0.41 eV (46% of the mean size) in rev-vdW-DF2, 0.50 (55%) in r²SCAN+rVV10, 0.35 (39%) in optB88-vdW and 0.16 (18%) in RPBE. On average rev-vdW-DF2 put the 7 from the gas 0.56 eV (77%) too low, the 5 splittings on the surface 0.29 eV (31%) too low and the 3 recombinations 0.28 eV (22%) too high. In rev-vdW-DF2, 29 differences between them of over 0.2 eV (0.87 on average) were 58% off, and 86% had the right sign. So rev-vdW-DF2 missed our pass mark (0.2 eV and 25%, with differences under 50% off and 85% right in sign). RPBE met it. Trends between faces are barely tested. No measured case had a halogen, a precursor or a large ligand, or was on Mo or a silicide.", "No measured case had B, Si, P, a bare cluster or a C–C scission, and the error in an energy of formation grows with each atom.", "A random 162 steps were searched again on PET-MAD alone, about three times as hard and from another seed. In rev-vdW-DF2 its top was over 0.1 eV lower (about 14% of a typical barrier) in 24, and that much higher in 11. Only 10 of the lower ones were converged saddles that lead to the products, and those were at most 0.5 eV lower.", "As a test of the program alone, VASP made r²SCAN+rVV10 single points on the same structures for 1099 steps of smaller fragments without spin. Its barriers differed from our DFT code's by a mean 0.004 eV (0.6% of their mean size), and by at most 0.03."], "outcome": "The top is a saddle that was converged on DFT's forces, with a negative curvature along its mode. DFT relaxations from its two sides gave the structures before and after it. Those could stop at 0.05 eV/Å, so either may be a shelf and no true minimum.", "top_above_the_reactants_eV": {"rev-vdW-DF2": 0.53, "r²SCAN+rVV10": 0.65, "optB88-vdW": 0.46, "RPBE": 0.56, "range": "0.19 eV, 35% of their mean size (0.19 eV without RPBE)"}, "reaction_energy_eV": {"rev-vdW-DF2": -0.27, "r²SCAN+rVV10": -0.3, "optB88-vdW": -0.28, "RPBE": -0.23, "range": "0.07 eV, 26% of their mean size (0.03 eV without RPBE)", "signs": "agree"}, "rates": {"about": "By transition-state theory, at kT/h over the highest in free energy of the top and the two sides, with no tunnelling, diffusion or count of equivalent paths. Where two fragments meet, a constant is per site, and is to be multiplied by both coverages. The adsorbate's atoms vibrate harmonically on a rigid slab, with imaginary modes and those under 50 cm⁻¹ raised to that, which understates the entropy of what is loosely bound.", "°C": [200, 300, 400], "forward": {"rev-vdW-DF2_zero_point_change_to_the_top_eV": -0.01, "rev-vdW-DF2_prefactor_over_the_top_at_300_°C_per_s": "5.0e+12", "log10_rate_constant_per_s": {"rev-vdW-DF2": [7.2, 8.2, 8.9], "r²SCAN+rVV10": [5.9, 7.1, 8.0], "optB88-vdW": [7.9, 8.8, 9.4], "RPBE": [6.8, 7.9, 8.6], "range": [2.0, 1.7, 1.4], "range_without_RPBE": [2.0, 1.7, 1.4]}}, "backward": {"rev-vdW-DF2_zero_point_change_to_the_top_eV": -0.01, "rev-vdW-DF2_prefactor_over_the_top_at_300_°C_per_s": "5.2e+12", "log10_rate_constant_per_s": {"rev-vdW-DF2": [4.4, 5.9, 6.9], "r²SCAN+rVV10": [2.7, 4.5, 5.7], "optB88-vdW": [4.9, 6.3, 7.3], "RPBE": [4.3, 5.8, 6.9], "range": [2.2, 1.8, 1.6], "range_without_RPBE": [2.2, 1.8, 1.6]}}}, "in_rev-vdW-DF2": {"apart": {"Si2*": "Si to 5 Rh (×2)", "Si*": "Si to 5 Rh"}, "along_the_path": {"before": {"eV_against_the_top_on_the_structures_mesh": -0.51, "parting_Si1–Si2_Å": 2.92, "bonded": "Si to 5 Rh (×2)"}, "top": {"eV_against_the_top_on_the_structures_mesh": 0.0, "parting_Si1–Si2_Å": 3.78, "bonded": "Si to 5 Rh; Si to 4 Rh"}, "after": {"eV_against_the_top_on_the_structures_mesh": -0.05, "parting_Si1–Si2_Å": 4.22, "bonded": "Si to 5 Rh; Si to 4 Rh"}}, "at_the_top": {"bonds_to_the_slab_Å": {"Si1–Rh(s)": [2.36, 2.38, 2.46, 2.46, 2.56], "Si2–Rh(s)": [2.27, 2.4, 2.51, 2.77]}, "bader_charge_e": 1.31, "bader_charges_e": {"Si1": 0.65, "Si2": 0.66}, "work_function_eV": {"clean": 5.15, "with_it": 5.17}, "d_band_centre_of_the_bonded_atoms_when_clean_eV": -1.78, "largest_move_of_a_slab_atom_Å": 0.21, "wavenumbers_cm-1": "97i 213 219 235 294 335", "structure_Å": "Si1 0.00 0.00 0.48; Si2 3.24 -1.93 0.65; Rh(s) -0.93 1.02 -1.43; Rh(s) 1.21 -0.73 -1.43; Rh(s) 1.49 1.80 -0.56; Rh(s) -2.31 -0.72 0.04; Rh(s) -0.18 -2.41 0.07; Rh(s) 3.28 -2.47 -1.56; Rh(s) 3.61 0.10 -0.58; Rh(s) 5.68 -1.61 -0.64; Rh(s) 1.97 -4.02 0.07"}}, "doubts": ["Some of these results are doubtful; see the notes after them."], "notes_on_the_results": {"doubts": ["Si2* has Si and Si 2.91 Å apart, well beyond a single bond, so they're neighbours with at most a weak bond, and parting them may be no more than a hop."]}, "run_times": ["a search for a fragment's poses with the learned potential PET-MAD (74 atoms): 172 s on 16 vCPUs (Intel Xeon).", "a search for a step's saddles with the learned potential PET-MAD (74 atoms): 375 s on 16 vCPUs (AMD EPYC).", "rev-vdW-DF2 search for a saddle and its ends in our DFT code, with the learned potential PET-MAD choosing the steps (74 atoms): 457 s on 16 vCPUs (Intel Xeon).", "rev-vdW-DF2 relaxation of a slab in our DFT code (72 atoms): 34 s on 16 vCPUs (AMD EPYC).", "rev-vdW-DF2 single point on a slab in our DFT code, with a search for lower electronic states, 3 runs (72 to 74 atoms): 15 to 355 s each on 16 vCPUs (AMD EPYC).", "r²SCAN+rVV10 single point on a slab in our DFT code, with a search for lower electronic states, 2 runs (72 to 74 atoms): 139 to 438 s each on 16 vCPUs (AMD EPYC, Intel Xeon).", "optB88-vdW single point on a slab in our DFT code, with a search for lower electronic states, 2 runs (72 to 74 atoms): 33 to 47 s each on 16 vCPUs (AMD EPYC).", "RPBE single point on a slab in our DFT code, with a search for lower electronic states, 2 runs (72 to 74 atoms): 38 to 87 s each on 16 vCPUs (AMD EPYC, Intel Xeon).", "searches for saddles and their ends with a learned potential, and not DFT (74 atoms): 27 s on one shared H100.", "rev-vdW-DF2 force constants of an adsorbate by finite differences in our DFT code (74 atoms): 150 s on 16 vCPUs (AMD EPYC)."]}